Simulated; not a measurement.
{"formula": "Si2ON2", "space_group": "Cmc2_1", "property": "point defect", "of": {"defect": "Ga on Si's site"}, "method": {"name": "r²SCAN supercell at one k-point, searched from several starting structures in PBEsol, corrected for its size, and set against HSE06's band edges, with the energies of the states that are stable or nearly so from a larger supercell of 160 atoms", "program": "VASP 6.6.1, with our DFT code for the band edges and the permittivity, and pydefect 0.10.1 for the correction", "known_error": "Twenty-four acceptors' levels were 0.26 eV from measured ones on average, and mostly too deep, and localised holes were up to 0.8 eV too deep; formation energies were 0.5 eV off for Schottky and Frenkel pairs, nearly all in halides, and a like calculation of neutral oxygen vacancies was 0.8 eV off; those tests had no larger supercell, with which 21 acceptors' error fell from 0.22 to 0.16 eV."}, "notes": ["Charges from +1 to −1 were calculated, in a supercell of 80 atoms whose images lie 10.5 Å apart. There, at one mean-value k-point, away from Γ, VASP relaxed 18 defect structures with PBEsol, and then, with r²SCAN, the best at each charge that the defect held. A relaxation stops, often at its first step in the second functional, once it is predicted to gain under 4 meV more in the first or 8 meV in the second, and that gain is counted. One that runs out of steps may have up to 50 meV left. The size correction (after Kumagai and Oba) uses a static permittivity of 5.3 to 6.4 by axis.", "No charge more negative than −1 was calculated, so any level at which this Ga takes electrons into its own s shell is missing. Only the nearest neighbours are listed, so longer bonds may be left out. HSE06 often makes so wide a gap too narrow, by a few tenths of an eV or, in the widest, by over 2 eV, so levels may lie further from one edge or both than is given, and one just inside the true gap may be missed. The edges' error also passes into the formation energies of charged states, and of those with a shallow or localised carrier.", "The remaining notes are on the crystal's structure and ground state.", "The gap in r²SCAN is typically 20 to 30% too narrow, by our tests."], "caution": "Some of these results are doubtful; see the notes after them.", "structure": {"cell": {"a": 8.885, "b": 5.501, "c": 4.856}, "sites": [["Si", "8b", 0.1768, 0.1506, 0], ["O", "4a", 0, 0.2108, 0.0513], ["N", "8b", 0.2183, 0.1241, 0.6552]], "relaxed_in": "r²SCAN", "starting_structure": "a measured one from the Crystallography Open Database"}, "values": {"host_band_gap_eV": 6.61, "stable_charges": [0, -1], "further_charges_may_be_stable": true, "transition_levels": [{"charges": "0/-1", "above_valence_band_eV": 1.42, "below_conduction_band_eV": 5.18, "kind": "hole localised at the defect"}], "formation_energy_with_fermi_level_at_valence_band_top_eV": {"0": 2.81, "-1": 4.23}, "formation_energy_with_fermi_level_in_mid_gap_eV": 0.93, "growth_for_these_energies": {"favours_the_defect": "most", "chemical_potentials_from_elements_at_0_K_eV": {"Ga": -0.28, "Si": -1.71}, "in_equilibrium_with": ["N₂ gas at 1000 K and 1 bar", "solid SiO₂ from the Materials Project", "solid GaN from the Materials Project"]}, "unpaired_electrons": {"0": 1, "-1": 0}, "capture_of_a_carrier": {"charge_before": 0, "captures": "electron", "zero_phonon_line_eV": 5.18, "relaxation_energy_eV": 0.99, "mean_phonon_energy_meV": 92, "huang_rhys_factor": 10.8, "classical_barrier_to_nonradiative_capture_eV": 4.42, "emission_peak_if_radiative_eV": 4.19, "emission_width_at_300_K_eV": 0.73}}, "ground_state": {"method": "r²SCAN", "program": "our DFT code", "energy_above_hull_meV_per_atom": 0, "magnetic_order": "none"}, "notes_on_the_results": {"notes": ["Aligned by the mean electrostatic potential, HSE06's valence-band top lies 0.71 eV below r²SCAN's, and its conduction-band bottom 0.27 eV above r²SCAN's, whose gap is 5.63 eV with the supercell's settings. Unless it is said below, a deep level stays put while those edges move, so its depth changes by that edge's shift.", "With r²SCAN, VASP also relaxed the states that are stable or nearly so in a larger supercell, of 160 atoms whose images lie 13.2 Å apart, and corrected them likewise. That changed their energies by −0.03 eV at 0 with the hole trapped and −0.06 eV at −1. The results include those changes, while the structures, the relaxation that follows a capture and any other state's energy are the first cell's. Counting from the valence-band top, the first cell alone gave (0/−1) at 1.46 eV.", "At the level (0/−1) the hole is localised on a single N (one with 1 Ga and 2 Si neighbours). Its energy is taken from the orbital that it empties, in the distorted cell with that orbital filled, since r²SCAN would spread it out, and moves with the valence-band top from r²SCAN to HSE06. It isn't known whether the defect can turn positive, since no starting structure put a second hole into the first one's distortion.", "At a charge of −1, it has 1 O at 1.81 Å and 3 N at 1.87 Å, where Si had 1 O at 1.62 Å and 3 N at 1.72 Å. At a charge of 0 the defect has the localised hole. 72% of its orbital is on one N. The N's 2 bonds to Si, of 1.68 Å, lengthen by 0.08 Å, and its bond to Ga, of 1.88 Å, lengthens by 0.09 Å.", "At a charge of 0 the defect can capture an electron from the conduction-band bottom, which frees 5.18 eV. The atoms then move, by 1.4 amu^½ Å in mass-weighted distance, and give 0.99 eV to phonons, so the emission peaks at 4.19 eV. Of that relaxation, 0.30 eV is the correction for the cell's size, mostly for the ions' polarisation beyond it. The motion and its forces are only those within the cell. By the forces that set off that motion, the phonons' mean energy is 92 meV, and so the Huang–Rhys factor is 11. That makes the band 0.71 eV wide at half its height in the cold, and 0.73 eV at 300 K. The two states' parabolas cross 4.4 eV up, which is the classical barrier to capture without light. Any error in HSE06's gap passes into these energies. Stiff modes rule the phonons' mean energy, so the Huang–Rhys factor is a lower bound. The electron is taken from its band's edge, though by this method it first traps itself in this crystal, by perhaps 0.17 eV, which would lower the zero-phonon line by as much. In our tests in GaN, this method's emission peaks were 0.15 to 0.9 eV too low.", "These further numbers aren't settled. A state at a charge of +1 isn't counted, since this method can't put a further, loosely held hole on the same footing as the trapped first one. If it is counted, then by r²SCAN's own states, at +1, 0 and −1, without the trapped one, (+1/−1) lies 0.31 eV above the valence-band top. A carrier in a wide orbital is counted from its band edge there, and moves with it from r²SCAN to HSE06. The energy of so spread a hole depends on the cell. At its one k-point, the perfect crystal's highest filled level lies 0.10 eV below the valence-band top.", "By this method a hole also traps itself in the perfect crystal, by 0.26 eV, so no more than the rest of its depth binds it to the defect.", "N₂ and O₂ are taken as no richer than at 1000 K and 1 bar, and all else is at 0 K. With the Fermi level less than 2.37 eV below the conduction-band bottom its energy is below zero, so it would form until it had pushed the Fermi level back.", "The functionals r²SCAN and HSE06 agree that this defect can turn negative (an acceptor level), but not on whether it can also turn positive (a donor level): in r²SCAN it is stable at a charge of 0 and −1; in HSE06 at +1, 0 and −1. A level counts here however deep it is, and needn't dope the crystal. In r²SCAN a state at a disputed charge isn't counted, so that difference may not be real. Further charges may be stable in each. The one level that can be compared is (0/−1): r²SCAN and HSE06 put it 21% and 12% of the way up their gaps, and differ by 9% of the gap. These results aren't independent: the hybrid starts from r²SCAN's structures and spins and tries no other charge, and r²SCAN takes HSE06's band edges. The defect wasn't calculated in DD-RSH-CAM.", "Across a series of dopants on Si's site in this crystal, r²SCAN, HSE06 and DD-RSH-CAM mostly agree on the trend of the levels that all three give as values. Among 9 dopants, 36 pairs of those levels have the same charges and lie at least 5% of the gap apart in some functional, and all three put 34 of these pairs in the same order. That leaves out any level that one of them doesn't settle, on which they may agree less. On whether a dopant can turn positive, negative, both or neither anywhere in the gap, they agree for 6 of the 7 whose stable charges all three give."]}, "run_times": {"this_property": ["Our DFT code, r²SCAN single point (10 atoms, 72 k-points): 4 s on 4 vCPUs (AMD EPYC).", "Our DFT code, HSE06 single point with band energies (10 atoms, 60 k-points, bands at 2 k-points): 28 s on 16 vCPUs (AMD EPYC).", "Our DFT code, r²SCAN single point with band energies (10 atoms, 180 k-points, bands at 4 k-points): 5 s on 4 vCPUs (AMD EPYC).", "Our DFT code, r²SCAN DFPT Γ-point phonons, permittivity and Born charges with their ground state (10 atoms, 72 k-points, further k-points of its own for the field's response): 14 s on 16 vCPUs (AMD EPYC).", "pydefect, finite-size charge corrections, 27 runs: 1 to 3 s each on 4 vCPUs (AMD EPYC), summing to 70 s.", "Its runs, timed or not, include those on the perfect crystal, and any on an element, but not those behind its hull of competing phases."]}}